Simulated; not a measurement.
{"formula": "K3B6O10Cl", "space_group": "R3m", "property": "an insulator's gap by self-consistent GW, with excitons in the screening", "method": {"name": "QSGW with the vertex, starting from the crystal as relaxed in r²SCAN", "program": "VASP 6.6.1; our DFT code", "as_run": ["QSGW with the vertex, by VASP on top of our DFT code's G₀W₀, on the structure that r²SCAN relaxed in our DFT code, without spin–orbit coupling or phonons. Starting from HSE06, the levels and orbitals are iterated in both G and the screening, first plainly and then with the attraction between electrons and holes in the screening."], "by_quantity": ["band gap, least direct gap: QSGW with the vertex"], "in_general": "Quasiparticle self-consistent GW, with a vertex that adds the attraction between electrons and holes to its screening, and so removes most of plain QSGW's excess. A like method missed measured gaps by 0.3 eV on average over 101 crystals (Großmann and colleagues, 2025). Spin–orbit coupling and phonons, which both narrow gaps, are left out. Our DFT code calculates the first step and VASP the further cycles. Our own scripts extrapolate the first step in plane waves and k-points, add the cycles' change, corrected for their coarse mesh, and interpolate onto denser bands.", "caveats": ["The vertex's step is from 8 k-points, with 53 filled bands and 23 empty ones. The numerical error is about ±0.45 eV, its largest part from the vertex's bands and cycles."]}, "notes": ["QSGW with the vertex, by VASP on top of our DFT code's G₀W₀, on the structure that r²SCAN relaxed in our DFT code, without spin–orbit coupling or phonons. Starting from HSE06, the levels and orbitals are iterated in both G and the screening, first plainly and then with the attraction between electrons and holes in the screening.", "The attraction between electrons and holes makes the electrons screen more strongly, and that is what narrows the gap."], "values": {"band_gap_by_QSGW_with_the_vertex_in_eV": 9.73, "least_direct_gap_by_QSGW_with_the_vertex_in_eV": 9.87}, "structure": {"cell": {"a": 10.073, "c": 8.86}, "sites": [["K", "9b", 0.1538, 0.8462, 0], ["B", "9b", 0.1506, 0.8494, 0.5538], ["B", "9b", 0.246, 0.754, 0.3354], ["O", "3a", 0, 0, 0.6601], ["O", "9b", 0.2228, 0.7772, 0.4925], ["O", "18c", 0.0994, 0.4319, 0.257], ["Cl", "3a", 0, 0, 0.2098]], "relaxed_in": "r²SCAN", "starting_structure": "a measured one from the Crystallography Open Database"}, "notes_on_the_results": {"notes": ["Band gap by QSGW with the vertex: 9.73 eV, indirect, from the zone-boundary point k = (0.5, 0.5, 0) to Γ. The least direct gap is 9.87 eV, at Γ. In r²SCAN the valence-band top lies elsewhere, at Γ. Here k is in the reciprocal axes of the conventional cell.", "Between the two edge states HSE06 gives a gap of 7.58 eV, one step of GW from it gives 9.25, QSGW gives 10.11 and QSGW with the vertex gives 9.73."], "on_the_method": {"uncertainty_of_the_calculation": {"band gap": "0.45 eV"}}}, "run_times": {"this_calculation": ["Our DFT code, G₀W₀@HSE06 quasiparticle energies with their ground state (20 atoms, 2×2×2 k-mesh, 645 bands, 100 eV screening cutoff): 31 s on 4 vCPUs (AMD EPYC).", "Our DFT code, G₀W₀@HSE06 quasiparticle energies with their ground state (20 atoms, 32 k-points, 645 bands, 100 eV screening cutoff): 53 s on 16 vCPUs (AMD EPYC).", "Our DFT code, G₀W₀@r²SCAN quasiparticle energies with their ground state, 3 runs (20 atoms, 4 k-points): from 6 s (645 bands, 100 eV screening cutoff) to 20 s (1,305 bands, 165 eV screening cutoff) on 4 vCPUs (AMD EPYC), summing to 38 s.", "Our DFT code, G₀W₀@r²SCAN quasiparticle energies with their ground state (20 atoms, 4 k-points, 2,527 bands, 260 eV screening cutoff): 21 s on 16 vCPUs (AMD EPYC).", "Our DFT code, r²SCAN single point with band energies (20 atoms, 54 k-points, bands at 2 k-points): 7 s on 4 vCPUs (AMD EPYC)."]}}